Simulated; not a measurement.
{"formula": "Y2ScN3", "space_group": "P-3m1", "property": "Seebeck coefficient against doping and temperature", "of": {"carriers": "holes"}, "method": {"name": "Boltzmann equation at a constant relaxation time, on HSE06's bands with spin–orbit coupling, as our own script fitted them to its levels and r²SCAN's", "program": "The DFT code and BoltzTraP2 26.3.1", "known_error": "In our tests on 16 doped crystals with gaps under 1 eV in r²SCAN, it missed 66 measured coefficients by 20 μV/K in the median, and nine in ten by under 70. Our checks add no k-points between the lines that a note describes, so a value can occasionally be off by several times what they show, above all where many bands cross near an edge, as in a supercell."}, "notes": ["Each mass is that of one parabolic band with as many holes and the same conductivity or Seebeck coefficient. Those are of the holes alone, and count the undoped crystal's own among them.", "The values without an axis are for grains of all orientations side by side.", "While one sign of carrier conducts, the coefficient depends on how the relaxation time changes with energy, and not on its length. The second set of values has scattering in proportion to the density of states, which in doped crystals missed measurements by more, nearly always falling short, and sometimes had the wrong sign.", "Doping only moves the Fermi level in the static crystal's bands, which is crude at 10²¹ per cm³. Phonon drag and polarons are left out, and whether the crystal can be so doped or so heated isn't calculated."], "caution": "Some of these results are doubtful; see the notes after them.", "values": {"net_doping_per_cm3": [1e+18, 1e+19, 1e+20, 1e+21], "seebeck_coefficient_microvolt_per_K": {"300 K": [471, 283, 132, 39], "600 K": [594, 398, 215, 78], "900 K": [575, 462, 271, 114]}, "seebeck_coefficient_with_scattering_by_density_of_states_microvolt_per_K": {"300 K": [368, 187, 76, 19], "600 K": [501, 308, 144, 39], "900 K": [442, 376, 195, 58]}, "seebeck_coefficient_by_axis_microvolt_per_K": {"a": {"300 K": [477, 288, 134, 40], "600 K": [597, 401, 216, 78], "900 K": [578, 463, 272, 114]}, "c": {"300 K": [459, 273, 129, 39], "600 K": [589, 393, 212, 78], "900 K": [569, 459, 269, 114]}}, "conductivity_over_relaxation_time_1e18_per_ohm_m_s": {"300 K": [0.054, 0.54, 5.3, 50], "600 K": [0.053, 0.52, 5.2, 49], "900 K": [0.056, 0.51, 5.1, 48]}, "conductivity_over_relaxation_time_by_axis_1e18_per_ohm_m_s": {"a": {"300 K": [0.053, 0.53, 5.3, 51], "600 K": [0.053, 0.53, 5.3, 50], "900 K": [0.056, 0.52, 5.2, 49]}, "c": {"300 K": [0.057, 0.56, 5.1, 47], "600 K": [0.052, 0.52, 5.1, 47], "900 K": [0.054, 0.5, 4.9, 46]}}, "undoped_seebeck_coefficient_microvolt_per_K": {"600 K": -334, "900 K": -227}, "undoped_seebeck_coefficient_with_scattering_by_density_of_states_microvolt_per_K": {"600 K": -491, "900 K": -384}, "undoped_seebeck_coefficient_by_axis_microvolt_per_K": {"a": {"600 K": -327, "900 K": -219}, "c": {"600 K": -349, "900 K": -243}}, "undoped_conductivity_over_relaxation_time_1e18_per_ohm_m_s": {"600 K": 0.00056, "900 K": 0.026}, "undoped_conductivity_over_relaxation_time_by_axis_1e18_per_ohm_m_s": {"a": {"600 K": 0.00056, "900 K": 0.026}, "c": {"600 K": 0.00057, "900 K": 0.027}}, "undoped_carriers_of_each_sign_per_cm3": {"600 K": 3500000000000000.0, "900 K": 1.7e+17}, "fermi_level_below_the_valence_band_top_eV": {"300 K": [-0.06, 0.0, 0.09, 0.32], "600 K": [-0.2, -0.08, 0.06, 0.31], "900 K": [-0.36, -0.19, 0.01, 0.3]}, "conductivity_mass_in_electron_masses": {"300 K": [0.52, 0.53, 0.54, 0.57], "600 K": [0.54, 0.54, 0.54, 0.58], "900 K": [0.55, 0.55, 0.55, 0.59]}, "seebeck_mass_in_electron_masses": {"300 K": [0.84, 0.89, 1.1, 1.3], "600 K": [1.1, 1.1, 1.2, 1.3], "900 K": [1.2, 1.2, 1.2, 1.4]}, "highest_power_factor_over_relaxation_time_1e10_W_per_m_K2_s": {"300 K": 9.8, "600 K": 31, "900 K": 62}, "doping_at_that_power_factor_per_cm3": {"300 K": 2e+20, "600 K": 5e+20, "900 K": 1e+21}, "seebeck_coefficient_at_that_power_factor_microvolt_per_K": {"300 K": 93, "600 K": 112, "900 K": 114}, "with_a_coefficient_of_at_least_100_microvolt_per_K": {"highest_power_factor_over_relaxation_time_1e10_W_per_m_K2_s": {"300 K": 9.7}, "doping_at_that_power_factor_per_cm3": {"300 K": 2e+20}, "seebeck_coefficient_at_that_power_factor_microvolt_per_K": {"300 K": 100}}, "gap_of_these_bands_eV": 0.98}, "structure": {"cell": {"a": 3.373, "c": 8.256}, "sites": [["Y", "2d", "1/3", "2/3", 0.3266], ["Sc", "1a", 0, 0, 0], ["N", "1b", 0, 0, 0.5], ["N", "2d", "1/3", "2/3", 0.8458]], "relaxed_in": "r²SCAN", "starting_structure": "a calculated one from the Open Quantum Materials Database"}, "ground_state": {"method": "r²SCAN", "program": "dft", "energy_above_hull_meV_per_atom": 51, "magnetic_order": "none"}, "notes_on_the_results": {"notes": ["The bands are r²SCAN's, corrected by a fit to HSE06's own levels at 62 k-points. Near the edges the fit misses a point that is left out of it by about 2 meV, on average.", "The bands have a gap of 0.98 eV, against a gap of 0.45 eV in r²SCAN with spin–orbit coupling.", "Within 0.3 eV of their top, the valence bands have maxima at Γ (one valley), at Γ (one valley, 0.03 eV lower) and at Γ (one valley, 0.08 eV lower).", "The sums count the calculated bands' states within 1.2 eV of the band edges, with BoltzTraP2's limit on the Fermi function's argument (fd._FD_XMAX) set to 60. For the second set, our script finds the mean squared velocity at each energy in bins of 0.005 meV, on up to eight randomly shifted k-meshes.", "BoltzTraP2 interpolated the bands from 709 k-points that symmetry leaves distinct, and misses further points near the edges by about 2 meV. The crystal's lattice planes lie up to 8.3 Å apart, so each k-point near a band edge was put on a line of 20 across the zone, at right angles to those planes. As a check, the sums were repeated with lines of half as many, and with a Fourier series that is smoother from one line to the next, each time with other random shifts. That changes the given tables of Seebeck coefficients and conductivities by 2% or less, with a coefficient's size taken as at least 86 μV/K and at most 500.", "The undoped crystal's own electrons and holes change the coefficient by 10 μV/K or more up to 10¹⁸ per cm³ at 900 K, and the second set's often at heavier doping and lower temperature too. Those values hang on the gap, and on giving electrons and holes the same relaxation time.", "The undoped values hang on the gap, and the coefficient above all on the assumption that electrons and holes have the same relaxation time. At 600 K they hold only for a perfect crystal, since a real one's defects can outnumber so few carriers. At 300 K so few carriers cross the gap that they aren't given.", "The highest power factor is sought among the dopings of 10¹⁷ to 10²¹ per cm³ that give the coefficient the carriers' own sign, and leave the Fermi level within 0.5 eV of the gap. At 900 K it is still rising at one of those limits. At 300 K its coefficient is under 100 μV/K in size, so the carriers' own conduction of heat would leave a poor thermoelectric.", "The remaining notes are on the crystal's structure and ground state.", "In r²SCAN, a gap as narrow as this crystal's is often half the real one, or less."]}, "run_times": {"this_property": ["r²SCAN+SOC single point with band energies, 3 runs (6 atoms, 243 k-points): from 7 s (bands at 87 k-points) to 13 s (bands at 68 k-points) on 16 vCPUs (AMD EPYC), summing to 32 s.", "r²SCAN+SOC single point with band energies, 2 runs (6 atoms, 243 k-points): 12 s (bands at 7 k-points) and 13 s (bands at 14 k-points) on 4 vCPUs (AMD EPYC).", "Gaussian-process model of a hybrid's correction to the bands, 3 runs: 2 s each on 4 vCPUs (AMD EPYC), summing to 6 s.", "HSE06+SOC single point with band energies, 2 runs (6 atoms, 72 k-points, light settings): 46 s (bands at 20 k-points) and 49 s (bands at 28 k-points) on 16 vCPUs (AMD EPYC).", "r²SCAN+SOC single point with band energies, 2 runs (6 atoms, 243 k-points): 11 s (bands at 245 k-points) and 12 s (bands at 244 k-points) on 16 vCPUs (Intel Xeon).", "BoltzTraP2, band interpolation and Boltzmann transport, 3 runs (6 atoms, 5 bands): from 17 s to 24 s (both of those: 709 irreducible k-points) on 4 vCPUs (AMD EPYC), summing to 63 s.", "BoltzTraP2, band interpolation and search for valleys (6 atoms, 5 bands, 226 irreducible k-points): 4 s on 4 vCPUs (AMD EPYC).", "Together these used 47 vCPU-minutes."]}}